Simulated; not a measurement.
{"formula": "BaAg2SnTeS3", "space_group": "P1", "property": "surface energy and band edges", "of": {"face": "(1 1 -1)", "terminations": ["2 S, with Ag at 0.13 Å beneath it as cut", "Ag, with S at 0.25 Å beneath it as cut"]}, "method": {"name": "r²SCAN+rVV10 on a slab", "program": "dft"}, "notes": ["The cut breaks 5.8 Ba–S (3.31 to 3.63 Å), 3.9 Ag–S (2.69 to 2.90 Å), 1.9 Ag–Te (3.07 Å) and 1.9 Ba–Te (3.50 Å) bonds per nm², besides 1.9 Ag–S (3.09 Å) contacts, for the two new faces together.", "The slab's two sides differ, so its energy and stress are their means, and any pair of numbers is in the order of the terminations.", "The slab is bare and stoichiometric. A learned potential (PET-OMat) chose its cut.", "The values leave out spin–orbit coupling.", "The remaining notes are on the crystal's structure and ground state.", "r²SCAN+rVV10 puts Cu's and Ag's filled d levels too high, so such a compound's gap is typically 0.6 to 1.1 eV too narrow, and can close."], "caution": "Some of these results are doubtful; see the notes after them.", "structure": {"cell": {"a": 6.389, "b": 6.461, "c": 6.669, "alpha": 112.55, "beta": 114.4, "gamma": 99.25}, "sites": [["Ag", "1a", 0, 0, 0], ["Ag", "1a", 0.3959, 0.3337, 0.018], ["Ba", "1a", 0.2113, 0.6538, 0.5408], ["Sn", "1a", 0.661, 0.1116, 0.4729], ["Te", "1a", 0.0372, 0.5102, 0.9189], ["S", "1a", 0.2908, 0.143, 0.4709], ["S", "1a", 0.6545, 0.1035, 0.1055], ["S", "1a", 0.7195, 0.7677, 0.5132]], "relaxed_in": "r²SCAN+rVV10", "starting_structure": "a calculated one from the Open Quantum Materials Database", "slab": {"atoms": 40, "thickness_A": 20.8, "surface_cell": {"a": 7.08, "b": 7.29, "gamma": 94.1}}}, "values": {"mean_surface_energy_J_per_m2": null, "ionisation_energy_eV": null, "electron_affinity_eV": null}, "ground_state": {"method": "r²SCAN+rVV10", "program": "dft", "energy_above_hull_meV_per_atom": 56, "magnetic_order": "none"}, "notes_on_the_results": {"notes": ["As cut, the slab seems to have an electric field inside, from a polar cut or from charge that passes between its sides, and it wasn't relaxed. Another termination of this face needn't have one. Such a field tilts a slab's levels, and makes its energy depend on its thickness. So its figures are unreliable, and none is given as a value."], "on_the_method": {"known_error": "None applies, since it gives no value."}}, "run_times": {"this_property": ["The learned potential PET-OMat, first guess at the structure, which DFT may not use (8 atoms): 10 s on 4 vCPUs (Intel Xeon).", "The learned potential PET-OMat, screening and relaxations of candidate slabs, 6 runs (at most 128 atoms): from 60 s (1 face) to 3.1 min (13 faces) on 16 vCPUs, summing to 9.3 min.", "r²SCAN+rVV10 single point, 19 runs: from 9 s (8 atoms, 160 k-points) to 5.6 min (80 atoms, 45 k-points, cell with vacuum) on 16 vCPUs, summing to 23 min.", "r²SCAN+rVV10 relaxation in a fixed cell (32 atoms, 12 k-points, cell with vacuum, 7 steps): 46 s on 16 vCPUs (AMD EPYC).", "r²SCAN+rVV10 single point with band energies, 2 runs (8 atoms, bands at 1 k-point): 9 s (80 k-points) and 11 s (100 k-points) on 4 vCPUs (AMD EPYC).", "HSE06 single point with band energies (8 atoms, 80 k-points, bands at 2 k-points): 38 s on 16 vCPUs (AMD EPYC).", "Together these used 9.0 vCPU-hours.", "These runs were for 7 cuts of its faces together."]}}